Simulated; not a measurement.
{"formula": "Ca4Fe9O17", "space_group": "P1", "property": "electric field gradients and quadrupole couplings", "method": {"name": "r²SCAN+U (U = 2.5 eV on Fe)", "program": "dft", "known_error": "In our tests on 74 crystals, none a known magnet or with a U, 83 quadrupole couplings lay typically 10% from the measured ones, but small ones can be far off, and in four salts with nearly degenerate d orbitals Fe's Mössbauer splittings were mostly 1.6 to 3 times too large."}, "notes": ["The gradients are for atoms at rest. Vzz is the tensor's principal value of largest size. A coupling is the size of eQVzz/h, for the isotope's tabulated quadrupole moment Q (Stone, IAEA, INDC(NDS)-0833, 2021). A site's number counts its element's sites in the structure's order.", "The gradients are those of the magnetic state, whose order, uneven filling of the orbitals or slight distortion can give a site a gradient or an asymmetry that the structure's symmetry forbids. Where it makes a site's atoms differ, the largest is given. An NQR line leaves out the hyperfine field of that order, which would split it.", "The remaining notes are on the crystal's structure and ground state.", "In our tests on oxides, the gap in r²SCAN with a U missed measured ones by 0.5 eV on average, and was about as often too wide as too narrow.", "r²SCAN+U can choose the wrong magnetic order, or give one to a crystal that really has none.", "With a U, an order of the d orbitals can distort a crystal far more than it really does."], "caution": "Some of these results are doubtful; see the notes after them.", "values": {"sites": {"Ca1": {"Vzz_1e21_V_per_m2": 1.8, "asymmetry": 0.03, "isotope": "43Ca", "quadrupole_coupling_size_MHz": 1.78, "highest_NQR_line_MHz": 0.38}, "Ca2": {"Vzz_1e21_V_per_m2": 1.99, "asymmetry": 0.23, "isotope": "43Ca", "quadrupole_coupling_size_MHz": 1.96, "highest_NQR_line_MHz": 0.417}, "Ca3": {"Vzz_1e21_V_per_m2": -0.177, "asymmetry": 0.72, "isotope": "43Ca", "quadrupole_coupling_size_MHz": 0.174, "highest_NQR_line_MHz": 0.035}, "Ca4": {"Vzz_1e21_V_per_m2": 0.27, "asymmetry": 0.71, "isotope": "43Ca", "quadrupole_coupling_size_MHz": 0.271, "highest_NQR_line_MHz": 0.055}, "Fe1": {"Vzz_1e21_V_per_m2": 1.59, "asymmetry": 0.4}, "Fe2": {"Vzz_1e21_V_per_m2": -3.8, "asymmetry": 0.65}, "Fe3": {"Vzz_1e21_V_per_m2": 3.21, "asymmetry": 0.68}, "Fe4": {"Vzz_1e21_V_per_m2": 8.69, "asymmetry": 0.21}, "Fe5": {"Vzz_1e21_V_per_m2": 5.68, "asymmetry": 0.05}, "Fe6": {"Vzz_1e21_V_per_m2": 5.25, "asymmetry": 0.08}, "Fe7": {"Vzz_1e21_V_per_m2": -0.99, "asymmetry": 0.83}, "Fe8": {"Vzz_1e21_V_per_m2": 2.61, "asymmetry": 0.05}, "Fe9": {"Vzz_1e21_V_per_m2": 3.27, "asymmetry": 0.74}, "O1": {"Vzz_1e21_V_per_m2": -5.22, "asymmetry": 0.3, "Vzz_axis": "at 89° to its shortest bond (to Fe)", "isotope": "17O", "quadrupole_coupling_size_MHz": 3.23, "highest_NQR_line_MHz": 0.952}, "O2": {"Vzz_1e21_V_per_m2": 3.75, "asymmetry": 0.41, "Vzz_axis": "at 27° to its shortest bond (to Fe)", "isotope": "17O", "quadrupole_coupling_size_MHz": 2.32, "highest_NQR_line_MHz": 0.675}, "O3": {"Vzz_1e21_V_per_m2": -1.67, "asymmetry": 0.9, "Vzz_axis": "at 42° to its shortest bond (to Fe)", "isotope": "17O", "quadrupole_coupling_size_MHz": 1.03, "highest_NQR_line_MHz": 0.278}, "O4": {"Vzz_1e21_V_per_m2": -1.59, "asymmetry": 0.43, "Vzz_axis": "along c", "isotope": "17O", "quadrupole_coupling_size_MHz": 0.985, "highest_NQR_line_MHz": 0.286}, "O5": {"Vzz_1e21_V_per_m2": -6.03, "asymmetry": 0.25, "Vzz_axis": "at 83° to its shortest bond (to Fe)", "isotope": "17O", "quadrupole_coupling_size_MHz": 3.73, "highest_NQR_line_MHz": 1.11}, "O6": {"Vzz_1e21_V_per_m2": 3.51, "asymmetry": 0.28, "Vzz_axis": "at 21° to its shortest bond (to Fe)", "isotope": "17O", "quadrupole_coupling_size_MHz": 2.18, "highest_NQR_line_MHz": 0.643}, "O7": {"Vzz_1e21_V_per_m2": 3.48, "asymmetry": 0.36, "Vzz_axis": "at 22° to its shortest bond (to Fe)", "isotope": "17O", "quadrupole_coupling_size_MHz": 2.15, "highest_NQR_line_MHz": 0.63}, "O8": {"Vzz_1e21_V_per_m2": 2.3, "asymmetry": 0.21, "Vzz_axis": "towards a neighbouring Fe", "isotope": "17O", "quadrupole_coupling_size_MHz": 1.42, "highest_NQR_line_MHz": 0.423}, "O9": {"Vzz_1e21_V_per_m2": -1.63, "asymmetry": 0.43, "Vzz_axis": "along c", "isotope": "17O", "quadrupole_coupling_size_MHz": 1.01, "highest_NQR_line_MHz": 0.293}, "O10": {"Vzz_1e21_V_per_m2": -1.96, "asymmetry": 0.51, "Vzz_axis": "at 42° to its shortest bond (to Fe)", "isotope": "17O", "quadrupole_coupling_size_MHz": 1.21, "highest_NQR_line_MHz": 0.347}, "O11": {"Vzz_1e21_V_per_m2": 2.3, "asymmetry": 0.2, "Vzz_axis": "towards a neighbouring Fe", "isotope": "17O", "quadrupole_coupling_size_MHz": 1.42, "highest_NQR_line_MHz": 0.423}, "O12": {"Vzz_1e21_V_per_m2": 3.69, "asymmetry": 0.46, "Vzz_axis": "at 26° to its shortest bond (to Fe)", "isotope": "17O", "quadrupole_coupling_size_MHz": 2.29, "highest_NQR_line_MHz": 0.66}, "O13": {"Vzz_1e21_V_per_m2": 3.42, "asymmetry": 0.34, "Vzz_axis": "at 21° to its shortest bond (to Fe)", "isotope": "17O", "quadrupole_coupling_size_MHz": 2.12, "highest_NQR_line_MHz": 0.621}, "O14": {"Vzz_1e21_V_per_m2": -5.34, "asymmetry": 0.14, "Vzz_axis": "at 83° to its shortest bond (to Fe)", "isotope": "17O", "quadrupole_coupling_size_MHz": 3.31, "highest_NQR_line_MHz": 0.988}, "O15": {"Vzz_1e21_V_per_m2": -1.68, "asymmetry": 0.91, "Vzz_axis": "at 42° to its shortest bond (to Fe)", "isotope": "17O", "quadrupole_coupling_size_MHz": 1.04, "highest_NQR_line_MHz": 0.28}, "O16": {"Vzz_1e21_V_per_m2": -2.01, "asymmetry": 0.5, "Vzz_axis": "at 43° to its shortest bond (to Fe)", "isotope": "17O", "quadrupole_coupling_size_MHz": 1.24, "highest_NQR_line_MHz": 0.357}, "O17": {"Vzz_1e21_V_per_m2": 3.62, "asymmetry": 0.48, "Vzz_axis": "at 27° to its shortest bond (to Fe)", "isotope": "17O", "quadrupole_coupling_size_MHz": 2.24, "highest_NQR_line_MHz": 0.645}}}, "structure": {"cell": {"a": 6.036, "b": 6.038, "c": 11.392, "alpha": 82.4, "beta": 89.9, "gamma": 60.07}, "sites": [["Ca", "1a", 0, 0, 0], ["Ca", "1a", 0.0794, 0.8406, 0.4937], ["Ca", "1a", 0.3329, 0.331, 0.0071], ["Ca", "1a", 0.7455, 0.5092, 0.4846], ["Fe", "1a", 0.0385, 0.2578, 0.2459], ["Fe", "1a", 0.2862, 0.9203, 0.7462], ["Fe", "1a", 0.2927, 0.4219, 0.7382], ["Fe", "1a", 0.3723, 0.5841, 0.2467], ["Fe", "1a", 0.4103, 0.179, 0.4743], ["Fe", "1a", 0.6654, 0.6634, 0.0179], ["Fe", "1a", 0.7038, 0.9209, 0.2451], ["Fe", "1a", 0.791, 0.92, 0.7468], ["Fe", "1a", 0.7944, 0.4182, 0.7546], ["O", "1a", 0.0118, 0.9491, 0.2449], ["O", "1a", 0.1153, 0.186, 0.4231], ["O", "1a", 0.1334, 0.7206, 0.8405], ["O", "1a", 0.1475, 0.2138, 0.8414], ["O", "1a", 0.3681, 0.2342, 0.2232], ["O", "1a", 0.3803, 0.6508, 0.0716], ["O", "1a", 0.3917, 0.4931, 0.4217], ["O", "1a", 0.4425, 0.1172, 0.6479], ["O", "1a", 0.4417, 0.6257, 0.6518], ["O", "1a", 0.6364, 0.2287, 0.841], ["O", "1a", 0.6376, 0.7239, 0.8447], ["O", "1a", 0.6866, 0.9316, 0.069], ["O", "1a", 0.7005, 0.9065, 0.4246], ["O", "1a", 0.7276, 0.5809, 0.2706], ["O", "1a", 0.9342, 0.1198, 0.6529], ["O", "1a", 0.9456, 0.6111, 0.6527], ["O", "1a", 0.9621, 0.3521, 0.0687]], "relaxed_in": "r²SCAN+U (U = 2.5 eV on Fe)", "starting_structure": "a calculated one from the Materials Project"}, "ground_state": {"method": "r²SCAN+U", "program": "dft", "energy_above_hull_meV_per_atom": 13, "magnetic_order": "antiferromagnetic", "kind_of_order_is_decided_in_this_method": false}, "notes_on_the_results": {"notes": ["By Löwdin's projections, O1's p orbital along the axis of Vzz holds 1.79 electrons, and the two across it 1.70 each on average; O14's p orbital along the axis of Vzz holds 1.79 electrons, and the two across it 1.71 each on average; O5's p orbital along the axis of Vzz holds 1.80 electrons, and the two across it 1.70 each on average. These counts move charge from anions to cations, so they compare only between sites with like neighbours, and to about 0.03 electron. In our tests an imbalance of under 0.2 electron followed the gradient poorly.", "Where the asymmetry is near 1, Vzz's sign and axis say little.", "The remaining notes are on the crystal's structure and ground state.", "The crystal's relaxation began in space group C2 with 30 atoms in the primitive cell, and didn't keep that symmetry.", "The magnetic order is undecided, since the lowest states are too close to rank with confidence.", "The electrons with a U may settle in several states, and this is the lowest that a search found in this cell."]}, "run_times": {"this_property": ["r²SCAN+U single point with electric field gradients (60 atoms, 54 k-points, spin-polarised): 10 min on 16 vCPUs (AMD EPYC).", "r²SCAN+U single point (60 atoms, 54 k-points, spin-polarised): 13 min on 16 vCPUs (AMD EPYC).", "Together these used 6.3 vCPU-hours."]}}